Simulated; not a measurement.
{"formula": "MgIn2S4", "space_group": "Imma", "property": "the elastic constants, and the bulk, shear and Young's moduli", "method": {"name": "small strains, starting from the crystal as relaxed in revPBE", "program": "our DFT code", "run_in": "revPBE", "as_run": ["Our DFT code strained the relaxed crystal, in revPBE."], "by_quantity": ["elastic constant C₁₁, elastic constant C₁₂, elastic constant C₁₃, elastic constant C₃₃, elastic constant C₄₄, elastic constant C₆₆: revPBE; in the model cell's axes, which needn't be the real crystal's"], "in_general": "The cell is strained slightly along each independent direction, its atoms are relaxed, and the elastic constants are read from the stresses, in the ground state's own method and magnetic order. The moduli are Hill's means for a dense polycrystal at 0 K. They say how a perfect crystal gives at first, and nothing of when it yields or breaks. Our DFT code, VASP or ABINIT gives the forces and stresses, and our own scripts fit the constants to them. Outside our DFT code they also relax the atoms, and they correct VASP's stress for its cutoff.", "caveats": ["The real crystal is a cubic spinel that is mostly inverse, with Mg and In mixed on the octahedral sites. This is an ordered model of the wholly inverse one, in Imma, whose a and b axes lie at 45° to the cube's."]}, "notes": ["Our DFT code strained the relaxed crystal, in revPBE."], "values": {"bulk_modulus_in_GPa": 61, "shear_modulus_in_GPa": 25, "Young's_modulus_in_GPa": 67}, "structure": {"cell": {"a": 7.777, "b": 7.711, "c": 10.901}, "sites": [["Mg", "4a", 0, 0, 0], ["In", "4c", 0.25, 0.25, 0.25], ["In", "4e", 0, 0.25, 0.6152], ["S", "8h", 0, 0.0125, 0.2412], ["S", "8i", 0.2276, 0.25, 0.0086]], "relaxed_in": "revPBE", "starting_structure": "a guess, made by putting its elements into the structure of NiFe2O4 from the Materials Project"}, "notes_on_the_results": {"notes": ["Elastic constants in GPa (atoms relaxed under strains of about 1%, x along a and y in the plane of a and b): C₁₁ = 108, C₁₂ = 28.6, C₁₃ = 51.9, C₂₂ = 98.0, C₂₃ = 50.8, C₃₃ = 80.6, C₄₄ = 36.4, C₅₅ = 38.2, C₆₆ = 14.2.", "A polycrystal, by Hill's mean: bulk modulus 60.9 GPa, shear modulus 25.4 GPa, Young's modulus 66.9 GPa, Poisson's ratio 0.32."]}, "run_times": {"this_calculation": ["Our DFT code, revPBE relaxation in a fixed cell for the elastic constants, 7 runs (14 atoms, 192 k-points): from 12 s (3 steps) to 21 s (4 steps) on 16 vCPUs (AMD EPYC), summing to 2.0 min."]}}